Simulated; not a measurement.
{"formula": "Y4PuSe5", "space_group": "Immm", "property": "plasma frequency and Fermi velocity", "method": {"name": "r²SCAN", "program": "The DFT code and BoltzTraP2 26.3.1", "known_error": "In our tests on 28 metals, its plasma frequencies missed the measured ones by 13% in the median and were mostly too high, most of all in the magnets Fe and FeSn, at 1.7 and 2.6 times the measured."}, "notes": ["The sums over the Fermi surface are at 300 K, without spin–orbit coupling, averaged over magnetic domains. The plasma frequency is Drude's, unscreened. All electrons are taken to have one mean free path λ, which isn't calculated. Correlations that make electrons heavier are left out.", "In reality an actinide's 5f bands are much changed by spin–orbit coupling and by correlation, which are left out, so these figures are only a rough guide wherever those bands reach the Fermi level.", "These are the figures of the magnetic order that is given, and can change much with that order.", "The remaining notes are on the crystal's structure and ground state.", "A partly filled 5f shell has several states in r²SCAN, and a calculation can end in one that is up to 0.1 eV per atom above the lowest, with another gap and another ranking of the magnetic orders. In our tests, r²SCAN's volumes for metals with moments on plutonium ran from 6% too small to 10% too large.", "The ground state's moments on plutonium are the spins alone, without the orbital moments that spin–orbit coupling brings. The real moments on plutonium, and their order, may be quite different, and in many such metals they vanish.", "DFT can miss strong correlation in the 5f bands of plutonium, so the real states at the Fermi level may be quite different.", "r²SCAN can give a metal moments that are too large, or that the real one lacks, and can choose the wrong order."], "caution": "Some of these results are doubtful; see the notes after them.", "structure": {"cell": {"a": 4.083, "b": 5.791, "c": 20.514}, "sites": [["Y", "4i", 0, 0, 0.2004], ["Y", "4i", 0, 0, 0.4015], ["Pu", "2a", 0, 0, 0], ["Se", "2d", 0.5, 0, 0.5], ["Se", "4j", 0.5, 0, 0.1029], ["Se", "4j", 0.5, 0, 0.3005]], "relaxed_in": "r²SCAN", "starting_structure": "a calculated one from the Alexandria database"}, "values": {"plasma_frequency_eV": 3.46, "rms_fermi_velocity_1e5_m_per_s": 4.55, "resistivity_times_mean_free_path_1e-16_ohm_m2": 20.5, "lowest_plasma_frequency_eV": 3.32, "highest_plasma_frequency_eV": 3.72, "resistivity_times_mean_free_path_along_best_axis_1e-16_ohm_m2": 17.4, "resistivity_times_mean_free_path_along_worst_axis_1e-16_ohm_m2": 22.8}, "ground_state": {"method": "r²SCAN", "program": "dft", "energy_above_hull_meV_per_atom": 1, "magnetic_order": "antiferromagnetic"}, "notes_on_the_results": {"notes": ["The plasma frequency is 3.72 eV along a, 3.33 along c and 3.32 along b, with a root mean square of 3.46. On their own k-mesh, these sums have 0.54 states per eV and atom at the Fermi level.", "The resistivity times λ is 17.4 × 10⁻¹⁶ Ω m² along a, 22.2 along c and 22.8 along b, with a harmonic mean of 20.5.", "A check of the slopes at some points suggests that the interpolation makes the plasma frequency about 3% too low."]}, "run_times": {"this_property": ["r²SCAN single point with band energies, 24 runs (20 atoms, 192 k-points, spin-polarised): from 4.0 min (bands at 56 k-points) to 26 min (bands at 762 k-points) on 16 vCPUs (Intel Xeon), summing to 4.6 h.", "BoltzTraP2, band interpolation and Boltzmann transport, 5 runs (20 atoms, 20 bands): from 5 s (56 irreducible k-points) to 48 s (2,783 irreducible k-points) on 4 vCPUs, summing to 74 s.", "BoltzTraP2, band interpolation and Boltzmann transport (20 atoms, 20 bands, 7,626 irreducible k-points): 2.4 min on 32 vCPUs (AMD EPYC).", "Together these used 75 vCPU-hours."]}}